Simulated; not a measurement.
{"formula": "Pd3Au13", "space_group": "Amm2", "property": "relaxed structure and formation energy", "method": {"name": "r²SCAN", "program": "dft", "known_error": "On alloys and other crystals with few anions or none in our tests, it missed measured formation enthalpies by 0.05 eV per atom and volumes by 1.5% on average. Its competing phases and elements may have used any of our builds. Put on one zero, their energies agreed within 0.13 meV per atom in nine of ten, but about one magnetic run in fifty ended in another state."}, "notes": ["A learned potential took the relaxation's first steps, and DFT finished it. No distortion of lower symmetry was looked for, except any that an order of spins or orbitals brings, so the crystal may be unstable against one.", "The values with spin–orbit coupling rest on a further run, with no atom moved. All the others leave it out.", "The hull is built from a list of measured and predicted phases of these elements, in the same method. Most of those were relaxed by a learned potential and then loosely by DFT, which in a few left the potential's cell as it was.", "In our tests the cohesive energies of 22 transition metals missed by 0.4 eV per atom on average, and a compound carries its elements' errors in proportion.", "The states at the Fermi level are averaged over about 0.1 eV.", "A label such as Pd1 counts that element's sites, in the structure's order.", "The formation energy is relative to fcc Pd (ferromagnetic in r²SCAN, unlike the real metal; the moments lower that metal by about 10 meV per Pd atom) and fcc Au.", "Our list of phases has no other structure of this formula, so none was compared."], "structure": {"cell": {"a": 8.164, "b": 8.043, "c": 8.286}, "sites": [["Pd", "2a", 0, 0, 0], ["Pd", "4c", 0.2502, 0, 0.2523], ["Au", "2a", 0, 0, 0.4985], ["Au", "2b", 0.5, 0, 0.0049], ["Au", "2b", 0.5, 0, 0.5001], ["Au", "4c", 0.2475, 0, 0.7522], ["Au", "4d", 0, 0.2447, 0.2498], ["Au", "4e", 0.5, 0.2477, 0.2523], ["Au", "8f", 0.2475, 0.2475, 0.002]], "relaxed_in": "r²SCAN", "before_relaxation": {"source": "a calculated one from the Alexandria database", "space_group": "Amm2", "cell": {"a": 8.515, "b": 7.814, "c": 8.406}, "sites": [["Pd", "2a", 0, 0, 0], ["Pd", "4c", 0.25, 0, 0.2531], ["Au", "2a", 0, 0, 0.499], ["Au", "2b", 0.5, 0, 0.0063], ["Au", "2b", 0.5, 0, 0.5007], ["Au", "4c", 0.2474, 0, 0.7533], ["Au", "4d", 0, 0.2451, 0.2498], ["Au", "4e", 0.5, 0.2486, 0.2534], ["Au", "8f", 0.2477, 0.2477, 0.0031]]}}, "values": {"formation_energy_eV_per_atom": -0.065, "energy_above_hull_meV_per_atom": 6, "cohesive_energy_eV_per_atom": 3.61, "band_gap_eV": 0.0, "states_at_fermi_level_per_eV_per_atom": 0.3, "unenhanced_sommerfeld_coefficient_mJ_per_K2_per_mol_of_atoms": 0.71, "density_g_per_cm3": 17.58, "volume_Å3_per_atom": 17.0, "magnetic_order": "none", "formation_energy_with_spin_orbit_eV_per_atom": -0.07, "band_gap_with_spin_orbit_eV": 0.0, "states_at_fermi_level_with_spin_orbit_per_eV_per_atom": 0.32, "dimensions_of_bonding": 3, "is_polar": true, "nearest_neighbours_Å": {"Pd–Au": 2.84, "Au–Au": 2.85}, "neighbours": {"Pd1": "10 Au at 2.84 to 2.92 Å and 2 Pd at 2.92 Å [cuboctahedron]", "Pd2": "11 Au at 2.84 to 2.90 Å and 1 Pd at 2.92 Å [cuboctahedron]", "Au1, Au2, Au3 and Au6": "10 Au at 2.85 to 2.94 Å and 2 Pd at 2.85 to 2.89 Å [cuboctahedron]", "Au4": "11 Au at 2.87 to 2.94 Å and 1 Pd at 2.88 Å [cuboctahedron]", "Au5": "4 Pd (2 at 2.84, 1 at 2.86 and 1 at 2.92 Å) and 8 Au at 2.85 to 2.92 Å [cuboctahedron]", "Au7": "3 Pd (1 at 2.84, 1 at 2.87 and 1 at 2.90 Å) and 9 Au at 2.87 to 2.92 Å [cuboctahedron]"}, "lowest_mixture_of_other_formulas": [{"formula": "PdAu5", "space_group": "Cmmm", "share_of_atoms": 0.75, "formation_energy_eV_per_atom": -0.064, "structure_is_from": "Alexandria"}, {"formula": "PdAu3", "space_group": "I4/mmm", "share_of_atoms": 0.25, "formation_energy_eV_per_atom": -0.092, "structure_is_from": "the Materials Project"}], "energy_above_that_mixture_meV_per_atom": 6}, "notes_on_the_results": {"notes": ["The relaxed crystal is itself among the listed phases, one from Alexandria.", "No lower state came from starting with parallel spins."]}, "run_times": {"relaxation_and_ground_state": ["The learned potential PET-MAD, first guess at the structure, which DFT may not use (16 atoms): 14 s on 4 vCPUs (AMD EPYC).", "r²SCAN single point, 2 runs (16 atoms): 35 s (32 k-points, spin-polarised) and 42 s (108 k-points, light settings) on 4 vCPUs (Intel Xeon).", "r²SCAN single point, 3 runs (16 atoms): from 21 s (108 k-points, spin-polarised, light settings) to 42 s (360 k-points) on 16 vCPUs (Intel Xeon), summing to 89 s.", "r²SCAN relaxation, 2 runs (16 atoms): 54 s (150 k-points, 7 steps) and 77 s (360 k-points, 5 steps) on 16 vCPUs (Intel Xeon).", "r²SCAN single point with band energies (16 atoms, 192 k-points, bands at 144 k-points): 60 s on 16 vCPUs (Intel Xeon).", "r²SCAN single point with density of states (16 atoms, 64 k-points, 512-point k-mesh for the density of states): 30 s on 16 vCPUs (Intel Xeon).", "r²SCAN+SOC single point with density of states (16 atoms, 64 k-points, 512-point k-mesh for the density of states): 70 s on 16 vCPUs (AMD EPYC).", "Together these used 1.8 vCPU-hours."]}}